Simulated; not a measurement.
{"formula": "Ba4InGe3", "space_group": "Pmm2", "property": "relaxed structure and formation energy", "method": {"name": "r²SCAN", "program": "dft", "known_error": "On alloys and other crystals with few anions or none in our tests, it missed measured formation enthalpies by 0.05 eV per atom and volumes by 1.5% on average. Its competing phases and elements may have used any of our builds. Put on one zero, their energies agreed within 0.13 meV per atom in nine of ten, but about one magnetic run in fifty ended in another state."}, "notes": ["A learned potential took the relaxation's first steps, and DFT finished it. No distortion of lower symmetry was looked for, except any that an order of spins or orbitals brings, so the crystal may be unstable against one.", "The hull is built from a list of measured and predicted phases of these elements, in the same method. Most of those were relaxed by a learned potential and then loosely by DFT, which in a few left the potential's cell as it was.", "The states at the Fermi level are averaged over about 0.1 eV.", "A label such as Ba1 counts that element's sites, in the structure's order.", "The formation energy is relative to bcc Ba, tetragonal In and diamond Ge.", "Our list of phases has no other structure of this formula, so none was compared."], "caution": "Some of these results are doubtful; see the notes after them.", "values": {"formation_energy_eV_per_atom": -0.674, "energy_above_hull_meV_per_atom": 18, "cohesive_energy_eV_per_atom": 3.45, "band_gap_eV": 0.0, "states_at_fermi_level_per_eV_per_atom": 0.35, "unenhanced_sommerfeld_coefficient_mJ_per_K2_per_mol_of_atoms": 0.83, "density_g_per_cm3": 5.19, "volume_Å3_per_atom": 35.26, "magnetic_order": "ferromagnetic", "kind_of_order_is_decided_in_this_method": false, "net_moment_μB_per_formula_unit": 0.48, "dimensions_of_bonding": 3, "is_polar": true, "nearest_neighbours_Å": {"Ge–Ge": 2.71, "In–Ge": 2.79, "Ba–Ge": 3.48, "Ba–In": 3.53}, "neighbours": {"Ba1": "6 Ge (2 at 3.48 and 4 at 3.49 Å), 1 In at 3.87 Å and 8 Ba (2 at 3.92, 4 at 4.44 and 2 at 4.45 Å)", "Ba2": "5 Ge (4 at 3.51 and 1 at 3.58 Å), 2 In at 3.63 Å and 8 Ba (2 at 4.22, 4 at 4.34 and 2 at 4.45 Å)", "Ba3": "7 Ge (4 at 3.50, 2 at 3.51 and 1 at 3.61 Å) and 8 Ba (2 at 3.92, 4 at 4.34 and 2 at 4.45 Å)", "Ba4": "4 In at 3.53 Å, 3 Ge (1 at 3.69 and 2 at 3.71 Å) and 8 Ba (2 at 4.22, 4 at 4.44 and 2 at 4.45 Å)", "In": "2 Ge at 2.79 Å (106° apart) and 7 Ba (4 at 3.53, 2 at 3.63 and 1 at 3.87 Å)", "Ge1 and Ge3": "2 Ge at 2.71 Å (111° apart) and 7 Ba at 3.48 to 3.69 Å", "Ge2": "2 In at 2.79 Å (106° apart) and 7 Ba (4 at 3.51, 1 at 3.61 and 2 at 3.71 Å)"}, "lowest_mixture_of_other_formulas": [{"formula": "BaGe", "space_group": "Cmcm", "share_of_atoms": 0.625, "formation_energy_eV_per_atom": -0.719, "structure_is_from": "the Materials Project"}, {"formula": "Ba2Ge", "space_group": "Pnma", "share_of_atoms": 0.188, "formation_energy_eV_per_atom": -0.64, "structure_is_from": "the Materials Project"}, {"formula": "BaIn2", "space_group": "Imma", "share_of_atoms": 0.188, "formation_energy_eV_per_atom": -0.655, "structure_is_from": "the Materials Project"}], "energy_above_that_mixture_meV_per_atom": 18}, "structure": {"cell": {"a": 4.454, "b": 5.11, "c": 12.393}, "sites": [["Ba", "1a", 0, 0, 0], ["Ba", "1b", 0, 0.5, 0.4794], ["Ba", "1c", 0.5, 0, 0.2607], ["Ba", "1d", 0.5, 0.5, 0.7686], ["In", "1a", 0, 0, 0.6877], ["Ge", "1b", 0, 0.5, 0.1908], ["Ge", "1c", 0.5, 0, 0.5521], ["Ge", "1d", 0.5, 0.5, 0.0664]], "relaxed_in": "r²SCAN", "before_relaxation": {"source": "a calculated one from the Alexandria database", "space_group": "Pmm2", "cell": {"a": 4.494, "b": 5.114, "c": 12.527}, "sites": [["Ba", "1a", 0, 0, 0], ["Ba", "1b", 0, 0.5, 0.481], ["Ba", "1c", 0.5, 0, 0.2622], ["Ba", "1d", 0.5, 0.5, 0.7711], ["In", "1a", 0, 0, 0.6885], ["Ge", "1b", 0, 0.5, 0.1917], ["Ge", "1c", 0.5, 0, 0.553], ["Ge", "1d", 0.5, 0.5, 0.0672]]}}, "notes_on_the_results": {"notes": ["The relaxed crystal is itself among the listed phases, one from Alexandria.", "The magnetic order is undecided, since no order with opposed spins was tried. DFT often gives a metal weak moments that the real one lacks, so this one's may not be real."]}, "run_times": {"relaxation_and_ground_state": ["The learned potential PET-MAD, first guess at the structure, which DFT may not use (8 atoms): 9 s on 4 vCPUs (AMD EPYC).", "r²SCAN single point (8 atoms, 40 k-points, spin-polarised): 21 s on 4 vCPUs (AMD EPYC).", "r²SCAN relaxation (8 atoms, 168 k-points, spin-polarised, 5 steps): 26 s on 16 vCPUs (AMD EPYC).", "r²SCAN relaxation, 4 runs (8 atoms): from 16 s (168 k-points, 6 steps) to 40 s (324 k-points, spin-polarised, 5 steps) on 16 vCPUs (AMD EPYC), summing to 1.8 min.", "r²SCAN single point, 3 runs (8 atoms, 120 k-points, light settings): from 13 s to 23 s (spin-polarised) on 4 vCPUs (AMD EPYC), summing to 56 s.", "r²SCAN single point with band energies (8 atoms, 324 k-points, bands at 158 k-points, spin-polarised): 32 s on 16 vCPUs (AMD EPYC).", "Together these used 50 vCPU-minutes."]}}